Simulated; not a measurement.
{"formula": "Sc4C2BiAs", "space_group": "P-6m2", "property": "electric field gradients and quadrupole couplings", "method": {"name": "r²SCAN", "program": "dft", "known_error": "In our tests on 74 crystals, 83 quadrupole couplings of various elements lay typically 10% from the measured ones, and within 25% four times in five, though small ones can be far off."}, "notes": ["The gradients are for atoms at rest. Vzz is the tensor's principal value of largest size. A coupling is the size of eQVzz/h, for the isotope's tabulated quadrupole moment Q (Stone, IAEA, INDC(NDS)-0833, 2021, and for Bi arXiv:2503.19488). A site's number counts its element's sites in the structure's order. The gradients are calculated with harder PAW data than usual, which can change the gradients at elements other than Bi by about a tenth.", "Spin–orbit coupling is left out, which can move the gradients at and beside Bi. In our tests it moved some heavy elements' by next to nothing, and Bi's in Bi₂Se₃ by over half."], "caution": "Some of these results are doubtful; see the notes after them.", "values": {"sites": {"Sc1": {"Vzz_1e21_V_per_m2": -0.94, "asymmetry": 0.0, "isotope": "45Sc", "quadrupole_coupling_size_MHz": 4.99, "highest_NQR_line_MHz": 1.07}, "Sc2": {"Vzz_1e21_V_per_m2": 2.56, "asymmetry": 0.0, "isotope": "45Sc", "quadrupole_coupling_size_MHz": 13.6, "highest_NQR_line_MHz": 2.92}, "C": {"Vzz_1e21_V_per_m2": 0.37, "asymmetry": 0.0}, "Bi": {"Vzz_1e21_V_per_m2": -82.9, "asymmetry": 0.0, "Vzz_axis": "along c", "isotope": "209Bi", "quadrupole_coupling_size_MHz": 846, "highest_NQR_line_MHz": 141}, "As": {"Vzz_1e21_V_per_m2": -12.9, "asymmetry": 0.0, "isotope": "75As", "quadrupole_coupling_size_MHz": 96.9, "highest_NQR_line_MHz": 48.4}}}, "structure": {"cell": {"a": 3.447, "c": 13.735}, "sites": [["Sc", "2g", 0, 0, 0.3607], ["Sc", "2h", "1/3", "2/3", 0.185], ["C", "2i", "2/3", "1/3", 0.2655], ["Bi", "1a", 0, 0, 0], ["As", "1d", "1/3", "2/3", 0.5]], "relaxed_in": "r²SCAN", "starting_structure": "a calculated one from the Open Quantum Materials Database"}, "ground_state": {"method": "r²SCAN", "program": "dft", "energy_above_hull_meV_per_atom": 47, "magnetic_order": "none"}, "notes_on_the_results": {"notes": ["By Löwdin's projections, Bi's p orbital along the axis of Vzz holds 1.48 electrons, and the two across it 1.06 each on average. These counts move charge from anions to cations, so they compare only between sites with like neighbours, and to about 0.03 electron. In our tests such counts followed large changes of a gradient, but not always those of about 10%.", "At Sc1, Sc2, C and As, a coarser mesh of k-points may change the gradient by up to a quarter, or by 0.04 × 10²¹ V/m² where it is small."]}, "run_times": {"this_property": ["r²SCAN single point with electric field gradients (8 atoms, 3,456 k-points, 800 eV cutoff): 33 s on 16 vCPUs (AMD EPYC).", "r²SCAN single point with electric field gradients (8 atoms, 1,620 k-points, 800 eV cutoff): 39 s on 4 vCPUs (AMD EPYC).", "r²SCAN single point (8 atoms, 784 k-points): 16 s on 4 vCPUs (AMD EPYC).", "Together these used 12 vCPU-minutes."]}}